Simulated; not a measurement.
{"material": "amorphous Y₀.₇Nd₀.₃O₁.₅ on monolayer WSe₂", "family": "amorphous insulators on monolayer channels", "design": {"channel": "WSe2", "host": "Y", "guest": "Nd", "share": 0.3, "nitrogen": 0}, "what": "one periodic stack of partly crystallised Y₀.₇Nd₀.₃O₁.₅ and monolayer WSe₂, with two interfaces", "formula": "Nd14W12Y32H8O73Se24", "method": "A stack is periodic, with one perfect trigonal prismatic sheet of 12 formula units between the two faces of a film of the insulator. The film was melted and quenched alone by the learned potential PET-MAD, with every mass set to 25 u, and four hydrogens on each face, which extra anions balance (two H₂O in an oxide). Restraints kept it within 21 Å, the anions apart, and each hydrogen on an anion near its face. That potential, with D3's dispersion, laid the sheet on the film and set the stack's height. Then r²SCAN+rVV10 relaxed its atoms for up to about eight steps at Γ, and r²SCAN at one other k-point lined up the sheet and the film's middle by the potentials at their atoms. The insulator's edges are medians over 6 cells of the glass alone, which PET-MAD quenched and r²SCAN relaxed. They are from PBE0 with 1/ε∞ of exact exchange, in one snapshot of PET-MAD's zero-point and 300 K vibrations. The sheet is cut from the 2H crystal, as r²SCAN+rVV10 relaxes that. Its edges are the free sheet's in HSE06, each moved as spin–orbit coupling moves r²SCAN's. The code is our DFT code, but for the crystal, the spin–orbit shifts and the glass's ε∞, which are VASP's.", "check_against_measurements": {"summary": "This method failed its check, against 20 barriers for holes by photoemission on MoS₂ and WS₂ of one or more layers. A change of insulator was 1.31 eV off (root mean square), where 0.5 was allowed and predicting no change gives 1.28. The values were 1.0 eV off, and the worst, one each of TiO₂ and ZnO, 2.5 eV. Three changes of channel on silica were 0.95 eV off, against 0.57. Six conduction edges by internal photoemission were from 0.4 eV too low to 1.4 eV too high. These figures are from before hydrogen was tethered to the anions in the melt. The channel's gap, which the barrier for electrons subtracts, is unchecked, as are the density, the permittivity and the bonds.", "properties": {}}, "known_limit": "Where our DFT code holds a lanthanide's 4f shell in the core, it uses pslibrary's PAW files with an added f projector. That projector was set by agreement with VASP, so a repeat in VASP isn't wholly independent.", "caveats": ["The barriers rest on the dipoles of the film's faces, which the potential and the assumed amount of hydrogen set, and the standard errors leave that out. The potential feels no long-range field, and nothing keeps a film unpolarised. So a stack's barriers are for the film's middle, between faces whose own can differ by 2 eV. An insulator that is grown on a sheet may meet it quite differently, and its screening of the sheet's gap isn't included.", "A stack has a gap if r²SCAN gives it over 0.3 eV at its one k-point. The others are averaged in, and the mean is unsound if they are the majority.", "The learned potential treated Nd as La. DFT has Nd with its 4f shell in the core, so the edges leave out any 4f levels.", "By our own rule, a cell is partly crystallised if its cations' strongest Bragg peak is over half a perfect crystal's. Glassy ones have 0.15 to 0.4 of it, and some lie between.", "The hybrid's gaps of these glasses can miss those of real films by about 2 eV either way. Silica's is 9.9 eV against a measured 8.9 (Afanas'ev and Stesmans, 2000).", "The quick quench leaves defects in some films, such as molecules of water, or silicon with under four anions."], "this_stack": {"electron_barrier_ev": 2.886, "hole_barrier_ev": 0.669, "r2scan_gap_at_one_k_point_ev": 1.41}, "mean_of_all_stacks": {"electron_barrier_ev": 2.738, "hole_barrier_ev": 0.817, "percent_with_a_gap": 100.0}, "partly_crystallised": true, "strongest_bragg_peak_of_the_cations": 0.633, "closest_pair_across_without_hydrogen": {"atoms": "Se–O", "angstrom": 3.0}, "hydrogens_on_no_anion": 0, "oxygens_with_two_or_more_hydrogens": 0, "quench_ps": 15.3, "structure_from_learned_potential": {"lattice_angstrom": [[11.424, 0.0, 0.0], [-5.712, 9.894, 0.0], [0.0, 0.0, 26.334]], "sites_fractional": [["W", 0.1873, 0.6787, 0.0596], ["Se", 0.8535, 0.3451, 0.9956], ["Se", 0.8525, 0.3427, 0.1225], ["W", 0.3534, 0.012, 0.0605], ["Se", 0.0192, 0.6774, 0.9974], ["Se", 0.0193, 0.6768, 0.1228], ["W", 0.186, 0.1779, 0.0602], ["Se", 0.8538, 0.8426, 0.996], ["Se", 0.8523, 0.8442, 0.1232], ["W", 0.3548, 0.5116, 0.0594], ["Se", 0.021, 0.1778, 0.9959], ["Se", 0.0189, 0.1779, 0.1227], ["W", 0.5196, 0.8423, 0.059], ["Se", 0.1872, 0.5119, 0.9963], ["Se", 0.1872, 0.5112, 0.1211], ["W", 0.5195, 0.3441, 0.0601], ["Se", 0.1862, 0.0107, 0.9974], ["Se", 0.1865, 0.012, 0.1238], ["W", 0.6868, 0.6772, 0.0596], ["Se", 0.3527, 0.3437, 0.9972], ["Se", 0.3529, 0.3446, 0.1233], ["W", 0.8558, 0.0105, 0.0587], ["Se", 0.5206, 0.677, 0.9959], ["Se", 0.5207, 0.6777, 0.1226], ["W", 0.6865, 0.1793, 0.0585], ["Se", 0.3544, 0.846, 0.9976], ["Se", 0.3545, 0.8448, 0.1229], ["W", 0.8519, 0.5095, 0.0599], ["Se", 0.518, 0.1775, 0.9964], ["Se", 0.5212, 0.1778, 0.1232], ["W", 0.0194, 0.8448, 0.0604], ["Se", 0.686, 0.5098, 0.9965], ["Se", 0.6862, 0.5107, 0.1235], ["W", 0.0191, 0.3436, 0.059], ["Se", 0.6871, 0.0105, 0.996], ["Se", 0.6881, 0.0112, 0.1189], ["O", 0.7501, 0.8178, 0.3011], ["O", 0.2284, 0.7972, 0.8892], ["O", 0.5613, 0.1911, 0.856], ["Nd", 0.8715, 0.3009, 0.651], ["Y", 0.5342, 0.5825, 0.7593], ["Nd", 0.9732, 0.8041, 0.4262], ["Y", 0.3578, 0.7414, 0.3863], ["O", 0.4612, 0.7188, 0.4546], ["Y", 0.2092, 0.8703, 0.3322], ["Y", 0.8817, 0.7302, 0.6726], ["O", 0.7348, 0.6556, 0.6001], ["O", 0.056, 0.1839, 0.398], ["Y", 0.7345, 0.2039, 0.5334], ["Y", 0.5154, 0.3412, 0.3162], ["O", 0.6615, 0.6819, 0.695], ["Y", 0.7028, 0.6545, 0.5171], ["O", 0.5215, 0.384, 0.777], ["O", 0.4599, 0.7393, 0.6229], ["O", 0.4579, 0.7231, 0.7644], ["O", 0.926, 0.493, 0.4271], ["Nd", 0.0327, 0.5774, 0.5052], ["O", 0.4708, 0.668, 0.3366], ["Y", 0.902, 0.0733, 0.7329], ["Y", 0.6216, 0.3872, 0.4392], ["O", 0.1041, 0.4932, 0.6614], ["O", 0.1472, 0.5868, 0.7737], ["O", 0.2253, 0.8204, 0.4129], ["Nd", 0.8809, 0.7283, 0.2656], ["O", 0.6298, 0.6146, 0.8407], ["O", 0.17, 0.9805, 0.4713], ["Y", 0.1122, 0.9097, 0.5519], ["O", 0.1881, 0.6577, 0.3154], ["O", 0.9399, 0.7307, 0.5095], ["Y", 0.3386, 0.4915, 0.4614], ["O", 0.2632, 0.2827, 0.4852], ["O", 0.6965, 0.5451, 0.3134], ["Y", 0.1404, 0.6565, 0.2392], ["O", 0.6556, 0.2268, 0.6076], ["O", 0.0572, 0.7791, 0.619], ["Y", 0.4675, 0.1395, 0.6534], ["Nd", 0.1686, 0.1468, 0.6463], ["Y", 0.6823, 0.9524, 0.4545], ["O", 0.3495, 0.9045, 0.6786], ["O", 0.3677, 0.113, 0.3345], ["Nd", 0.3158, 0.6979, 0.8267], ["Y", 0.8744, 0.4938, 0.3423], ["Y", 0.6127, 0.4061, 0.8476], ["O", 0.092, 0.9927, 0.3451], ["O", 0.5172, 0.9692, 0.4163], ["O", 0.217, 0.0499, 0.8046], ["O", 0.375, 0.2866, 0.8685], ["O", 0.095, 0.4295, 0.2353], ["Nd", 0.2501, 0.4727, 0.3096], ["O", 0.8817, 0.1745, 0.5756], ["Y", 0.4987, 0.5591, 0.6341], ["Y", 0.7204, 0.4504, 0.6017], ["O", 0.7254, 0.6122, 0.4354], ["Nd", 0.2149, 0.7134, 0.6313], ["O", 0.4253, 0.8934, 0.3186], ["O", 0.7243, 0.0046, 0.7772], ["O", 0.4641, 0.4102, 0.3947], ["O", 0.1254, 0.4308, 0.4909], ["O", 0.4556, 0.1877, 0.4693], ["Y", 0.5678, 0.8449, 0.282], ["Y", 0.0764, 0.2376, 0.5315], ["O", 0.7323, 0.0569, 0.3256], ["O", 0.3067, 0.1235, 0.7053], ["Y", 0.1788, 0.101, 0.2741], ["O", 0.5935, 0.1349, 0.7154], ["Y", 0.9411, 0.5302, 0.7516], ["O", 0.3228, 0.3154, 0.284], ["O", 0.3718, 0.4656, 0.7016], ["O", 0.7754, 0.0559, 0.6698], ["Nd", 0.2499, 0.1629, 0.4117], ["Y", 0.3068, 0.2491, 0.7705], ["O", 0.6323, 0.2449, 0.2732], ["Y", 0.2245, 0.9188, 0.7442], ["Nd", 0.5498, 0.9037, 0.711], ["O", 0.1294, 0.8598, 0.2531], ["O", 0.1217, 0.2212, 0.7275], ["O", 0.4709, 0.5604, 0.5369], ["Nd", 0.8641, 0.2272, 0.2609], ["Nd", 0.808, 0.9473, 0.6027], ["O", 0.9285, 0.557, 0.2574], ["O", 0.0217, 0.0325, 0.5677], ["O", 0.3083, 0.0869, 0.5862], ["O", 0.8808, 0.4251, 0.5593], ["O", 0.2306, 0.3101, 0.5877], ["O", 0.364, 0.9088, 0.799], ["O", 0.6327, 0.4267, 0.5226], ["Y", 0.3749, 0.9683, 0.4753], ["Y", 0.6488, 0.6661, 0.3668], ["Y", 0.0006, 0.3382, 0.4153], ["Y", 0.5669, 0.0961, 0.3482], ["O", 0.7943, 0.873, 0.408], ["Nd", 0.7002, 0.1938, 0.7901], ["Nd", 0.3429, 0.0387, 0.8671], ["O", 0.8347, 0.4991, 0.6756], ["O", 0.9486, 0.9539, 0.675], ["O", 0.017, 0.7464, 0.7355], ["Y", 0.4044, 0.2884, 0.5455], ["O", 0.9231, 0.3035, 0.7388], ["O", 0.9661, 0.7181, 0.3459], ["O", 0.003, 0.1231, 0.2712], ["O", 0.3031, 0.4489, 0.805], ["O", 0.5607, 0.9902, 0.5202], ["O", 0.5036, 0.3598, 0.623], ["O", 0.6938, 0.844, 0.5247], ["O", 0.6647, 0.3165, 0.3697], ["O", 0.2284, 0.5029, 0.3943], ["Y", 0.9046, 0.022, 0.3461], ["O", 0.6511, 0.0236, 0.2295], ["O", 0.9556, 0.3517, 0.3329], ["Y", 0.1746, 0.437, 0.7288], ["O", 0.8304, 0.172, 0.4644], ["O", 0.7949, 0.4323, 0.8106], ["Y", 0.468, 0.766, 0.5404], ["O", 0.262, 0.7773, 0.5376], ["O", 0.3701, 0.678, 0.2364], ["H", 0.3895, 0.6479, 0.2049], ["H", 0.1346, 0.4112, 0.2062], ["H", 0.6181, 0.0136, 0.1954], ["H", 0.5921, 0.1902, 0.2434], ["H", 0.6927, 0.7016, 0.8543], ["H", 0.1684, 0.752, 0.9172], ["H", 0.3351, 0.2984, 0.8989], ["H", 0.3146, 0.4148, 0.8371]]}, "structure_after_r2scan": {"lattice_angstrom": [[11.424, 0.0, 0.0], [-5.712, 9.894, 0.0], [0.0, 0.0, 26.334]], "sites_fractional": [["W", 0.2565, 0.7001, 0.0569], ["Se", 0.9206, 0.3655, 0.9933], ["Se", 0.92, 0.3629, 0.1207], ["W", 0.4218, 0.0317, 0.0563], ["Se", 0.0861, 0.6968, 0.9951], ["Se", 0.0883, 0.6985, 0.1205], ["W", 0.2552, 0.1994, 0.0565], ["Se", 0.9211, 0.864, 0.9933], ["Se", 0.9211, 0.8657, 0.1206], ["W", 0.4217, 0.532, 0.0569], ["Se", 0.0885, 0.1993, 0.9928], ["Se", 0.0881, 0.1985, 0.12], ["W", 0.5888, 0.8664, 0.057], ["Se", 0.255, 0.5327, 0.9933], ["Se", 0.2541, 0.5312, 0.1196], ["W", 0.5875, 0.3652, 0.057], ["Se", 0.2541, 0.0313, 0.9933], ["Se", 0.2555, 0.0328, 0.1201], ["W", 0.7547, 0.6983, 0.0571], ["Se", 0.4222, 0.3665, 0.9933], ["Se", 0.4208, 0.365, 0.1205], ["W", 0.9222, 0.0318, 0.0561], ["Se", 0.5884, 0.699, 0.9936], ["Se", 0.5881, 0.6993, 0.1206], ["W", 0.7546, 0.198, 0.0564], ["Se", 0.4228, 0.8653, 0.9931], ["Se", 0.4225, 0.8672, 0.1203], ["W", 0.9193, 0.5299, 0.0577], ["Se", 0.5881, 0.1991, 0.993], ["Se", 0.5879, 0.1979, 0.1201], ["W", 0.0875, 0.8655, 0.0573], ["Se", 0.7544, 0.5315, 0.9937], ["Se", 0.7534, 0.5313, 0.1211], ["W", 0.087, 0.3647, 0.0565], ["Se", 0.7548, 0.0316, 0.9928], ["Se", 0.7577, 0.0327, 0.1195], ["O", 0.7296, 0.8185, 0.3068], ["O", 0.2615, 0.8027, 0.8954], ["O", 0.5545, 0.1826, 0.8542], ["Nd", 0.8234, 0.2775, 0.6542], ["Y", 0.5135, 0.5716, 0.7592], ["Nd", 0.9478, 0.8022, 0.4269], ["Y", 0.3444, 0.7315, 0.3846], ["O", 0.4863, 0.7066, 0.4404], ["Y", 0.1894, 0.8627, 0.3381], ["Y", 0.8573, 0.7177, 0.6719], ["O", 0.7151, 0.6551, 0.5989], ["O", 0.077, 0.2248, 0.3807], ["Y", 0.7199, 0.1951, 0.5329], ["Y", 0.4961, 0.341, 0.3187], ["O", 0.6452, 0.6664, 0.6961], ["Y", 0.6794, 0.6561, 0.5158], ["O", 0.4952, 0.3683, 0.7746], ["O", 0.4685, 0.7572, 0.6284], ["O", 0.4582, 0.7259, 0.7665], ["O", 0.9063, 0.481, 0.429], ["Nd", 0.0123, 0.5748, 0.5047], ["O", 0.4389, 0.6504, 0.3291], ["Y", 0.88, 0.0637, 0.7336], ["Y", 0.5987, 0.384, 0.4412], ["O", 0.0668, 0.4916, 0.6661], ["O", 0.1289, 0.5761, 0.774], ["O", 0.2131, 0.811, 0.4167], ["Nd", 0.8638, 0.7262, 0.2767], ["O", 0.6017, 0.5938, 0.8434], ["O", 0.1472, 0.9758, 0.4709], ["Y", 0.0855, 0.9029, 0.5511], ["O", 0.1689, 0.651, 0.3203], ["O", 0.9175, 0.7238, 0.5097], ["Y", 0.319, 0.4905, 0.4669], ["O", 0.2362, 0.2784, 0.487], ["O", 0.6762, 0.5436, 0.3186], ["Y", 0.1224, 0.6494, 0.2456], ["O", 0.6296, 0.2204, 0.6031], ["O", 0.0343, 0.7704, 0.6178], ["Y", 0.4472, 0.1372, 0.6526], ["Nd", 0.142, 0.1283, 0.6475], ["Y", 0.6604, 0.939, 0.456], ["O", 0.3298, 0.8966, 0.6779], ["O", 0.3431, 0.1082, 0.3394], ["Nd", 0.3038, 0.6924, 0.8217], ["Y", 0.8532, 0.4858, 0.3462], ["Y", 0.5957, 0.3926, 0.8427], ["O", 0.0648, 0.982, 0.3537], ["O", 0.4986, 0.9603, 0.4173], ["O", 0.1958, 0.0326, 0.8047], ["O", 0.3585, 0.2597, 0.8683], ["O", 0.0842, 0.4256, 0.2386], ["Nd", 0.2, 0.4298, 0.3216], ["O", 0.8588, 0.1695, 0.5809], ["Y", 0.4847, 0.5575, 0.6347], ["Y", 0.6982, 0.4456, 0.5974], ["O", 0.7085, 0.6081, 0.4352], ["Nd", 0.1864, 0.7077, 0.6322], ["O", 0.408, 0.8909, 0.3184], ["O", 0.7068, 0.0025, 0.7787], ["O", 0.4393, 0.3998, 0.3963], ["O", 0.1025, 0.4272, 0.4954], ["O", 0.4315, 0.1816, 0.4693], ["Y", 0.5456, 0.8398, 0.2804], ["Y", 0.0537, 0.236, 0.5372], ["O", 0.7142, 0.0578, 0.3264], ["O", 0.2853, 0.1143, 0.7056], ["Y", 0.1575, 0.0939, 0.2827], ["O", 0.5892, 0.1406, 0.7094], ["Y", 0.9267, 0.5199, 0.7458], ["O", 0.301, 0.3081, 0.2864], ["O", 0.3522, 0.4719, 0.7007], ["O", 0.7475, 0.0396, 0.6717], ["Nd", 0.2349, 0.1616, 0.4144], ["Y", 0.2803, 0.2337, 0.772], ["O", 0.6135, 0.2376, 0.2751], ["Y", 0.2026, 0.9084, 0.7418], ["Nd", 0.5286, 0.8995, 0.7102], ["O", 0.1086, 0.8633, 0.2594], ["O", 0.1023, 0.2107, 0.7265], ["O", 0.4422, 0.5717, 0.5407], ["Nd", 0.8446, 0.2218, 0.265], ["Nd", 0.7879, 0.939, 0.6054], ["O", 0.9078, 0.5525, 0.2598], ["O", 0.9994, 0.0268, 0.5698], ["O", 0.2825, 0.0769, 0.5876], ["O", 0.8481, 0.416, 0.552], ["O", 0.2094, 0.3006, 0.5918], ["O", 0.3511, 0.9025, 0.7936], ["O", 0.5922, 0.4303, 0.5223], ["Y", 0.3544, 0.9631, 0.4753], ["Y", 0.6145, 0.6631, 0.3724], ["Y", 0.986, 0.3366, 0.42], ["Y", 0.5456, 0.0915, 0.3509], ["O", 0.7898, 0.8777, 0.4121], ["Nd", 0.6867, 0.1892, 0.786], ["Nd", 0.3384, 0.0266, 0.8609], ["O", 0.8064, 0.4859, 0.6723], ["O", 0.9275, 0.943, 0.6754], ["O", 0.9997, 0.7338, 0.7319], ["Y", 0.3751, 0.2765, 0.5475], ["O", 0.8999, 0.2868, 0.7384], ["O", 0.9531, 0.7101, 0.3505], ["O", 0.9806, 0.1186, 0.2737], ["O", 0.2836, 0.4424, 0.8053], ["O", 0.5384, 0.9851, 0.5188], ["O", 0.4834, 0.3547, 0.6228], ["O", 0.6735, 0.8454, 0.5285], ["O", 0.6432, 0.3106, 0.3717], ["O", 0.2104, 0.5095, 0.4019], ["Y", 0.8846, 0.0233, 0.3488], ["O", 0.647, 0.0194, 0.224], ["O", 0.9405, 0.3498, 0.3353], ["Y", 0.1507, 0.4257, 0.7264], ["O", 0.8279, 0.1592, 0.466], ["O", 0.7785, 0.4249, 0.8056], ["Y", 0.452, 0.7717, 0.5487], ["O", 0.2412, 0.7602, 0.5411], ["O", 0.3562, 0.7167, 0.2248], ["H", 0.3617, 0.6484, 0.2053], ["H", 0.13, 0.4003, 0.2139], ["H", 0.5853, 0.0117, 0.1977], ["H", 0.575, 0.1846, 0.2448], ["H", 0.6572, 0.6838, 0.8561], ["H", 0.1697, 0.7492, 0.9069], ["H", 0.3029, 0.2697, 0.8933], ["H", 0.3012, 0.4206, 0.8389]]}, "definitions": "The barrier for holes is the channel's valence edge less the insulator's, and that for electrons is the insulator's conduction edge less the channel's. By our own rule, the glass's valence edge passes over one filled level for every 20 anions, which in oxides usually puts it 0.2 to 0.7 eV under the highest, and with nitrogen can put it further. Its conduction edge passes over up to as many empty levels that are spread over fewer than ten atoms.", "run_times": ["r²SCAN and HSE06 on the channel in our DFT code, 2 runs (3 to 12 atoms): 24 to 45 s each on 16 vCPUs (AMD EPYC, Intel Xeon).", "melt, quench and vibrations of the glass with PET-MAD, 6 runs (100 atoms): 1,949 to 3,194 s each on 4 vCPUs (AMD EPYC).", "r²SCAN relaxation of the glass in our DFT code, 6 runs (100 atoms): 125 to 705 s each on 16 vCPUs (AMD EPYC).", "levels of the glass in our DFT code, once with HSE06 and twice with dielectric-dependent PBE0, 6 runs (100 atoms): 237 to 841 s each on 16 vCPUs (AMD EPYC, Intel Xeon).", "melt and quench of the film with PET-MAD, 16 runs (127 atoms): 1,577 to 3,429 s each on 4 vCPUs (AMD EPYC).", "relaxation of the sheet on the film with PET-MAD and D3, 16 runs (163 atoms): 368 to 1,013 s each on 4 vCPUs (AMD EPYC).", "r²SCAN+rVV10 relaxation of the stack in our DFT code, 16 runs (163 atoms): 98 to 196 s each on 16 vCPUs (AMD EPYC, Intel Xeon)."]}